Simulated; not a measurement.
{"formula": "Ac2GeCl2", "space_group": "P-3m1", "property": "band gap", "method": {"name": "HSE06, without phonons or spin–orbit coupling, but for the values that name the coupling", "program": "dft", "known_error": "In our tests on 150 semiconductors to which it gave 1 to 4 eV, HSE06 missed the measured gap by 0.3 eV on average, and was up to about 1 eV too narrow in ionic ones."}, "notes": ["HSE06's band edges were sought on its k-mesh, at points where the ground state's bands lie at or near their edges, and where its own levels pointed to a narrower gap. So a place that symmetry doesn't fix is usually taken from those bands, and is only rough.", "The change that spin–orbit coupling makes to the gap is from HSE06 made self-consistent with it.", "Coordinates of k are in the reciprocal axes of the conventional cell."], "values": {"band_gap_eV": 1.04, "gap_type": "indirect", "valence_top_at": "near k = (0.07, 0, 0.26)", "conduction_bottom_at": "M", "least_direct_gap_eV": 1.12, "least_direct_gap_at": "M", "band_gap_with_spin_orbit_eV": 1.0, "least_direct_gap_with_spin_orbit_eV": 1.04}, "structure": {"cell": {"a": 4.711, "c": 8.174}, "sites": [["Ac", "2d", "1/3", "2/3", 0.2101], ["Ge", "1a", 0, 0, 0], ["Cl", "2d", "1/3", "2/3", 0.6165]], "relaxed_in": "r²SCAN+rVV10", "starting_structure": "a calculated one from the Alexandria database"}, "ground_state": {"method": "r²SCAN+rVV10", "program": "dft", "energy_above_hull_meV_per_atom": 0, "band_gap_eV": 0.84, "band_gap_with_spin_orbit_eV": 0.79, "magnetic_order": "none"}, "run_times": {"this_property": ["HSE06 single point with band energies, 2 runs (5 atoms, bands at 1 k-point): 16 s (36 k-points) and 38 s (144 k-points) on 16 vCPUs (Intel Xeon).", "HSE06+SOC single point with band energies (5 atoms, 36 k-points, bands at 1 k-point): 3.9 min on 32 vCPUs (Intel Xeon).", "Together these used 2.3 vCPU-hours."]}}